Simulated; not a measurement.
{"formula": "YCoNi2", "space_group": "R-3m", "property": "relaxed structure and formation energy", "method": {"name": "r²SCAN", "program": "dft", "known_error": "On magnetic metals in our tests, it missed measured formation enthalpies by 0.08 eV per atom and volumes by 2% on average. Its competing phases and elements may have used any of our builds. Put on one zero, their energies agreed within 0.13 meV per atom in nine of ten, but about one magnetic run in fifty ended in another state."}, "notes": ["A learned potential took the relaxation's first steps, and DFT finished it. No distortion of lower symmetry was looked for, except any that an order of spins or orbitals brings, so the crystal may be unstable against one.", "The hull is built from a list of measured and predicted phases of these elements, in the same method. Most of those were relaxed by a learned potential and then loosely by DFT, which in a few left the potential's cell as it was.", "In our tests the cohesive energies of 22 transition metals missed by 0.4 eV per atom on average, and a compound carries its elements' errors in proportion.", "The states at the Fermi level are averaged over about 0.1 eV.", "A label such as Y1 counts that element's sites, in the structure's order.", "The formation energy is relative to hcp Y (ferromagnetic in r²SCAN, unlike the real metal; the moments lower that metal by about 40 meV per Y atom), ferromagnetic fcc Co (lower in r²SCAN than its usual form) and ferromagnetic fcc Ni.", "Our list of phases has no other structure of this formula, so none was compared.", "r²SCAN puts the magnetic metals Cr, Fe and Co too low in energy beside many of their compounds, so one that has been made can seem unstable, most of all where that element is among its competing phases. In our tests, the formation energies of CoSb, Co₂P, Zr₂Co, HfCo₂, FeGe, FeSi and Cr₃Si lay about 0.1 to 0.2 eV per atom above measured ones, but those of Pt's alloys with Cr or Fe (CrPt₃, FePt, FePt₃ and Fe₃Pt) lay about as far below.", "r²SCAN can give a metal moments that are too large, or that the real one lacks, and can choose the wrong order."], "values": {"formation_energy_eV_per_atom": -0.229, "energy_above_hull_meV_per_atom": 56, "cohesive_energy_eV_per_atom": 4.77, "band_gap_eV": 0.0, "states_at_fermi_level_per_eV_per_atom": 0.85, "unenhanced_sommerfeld_coefficient_mJ_per_K2_per_mol_of_atoms": 2.0, "density_g_per_cm3": 7.67, "volume_Å3_per_atom": 14.35, "magnetic_order": "ferromagnetic", "kind_of_order_is_decided_in_this_method": true, "net_moment_μB_per_formula_unit": 2.01, "dimensions_of_bonding": 3, "is_polar": false, "nearest_neighbours_Å": {"Co–Ni": 2.38, "Y–Ni": 2.85, "Y–Co": 2.86}, "neighbours": {"Y1": "6 Co at 2.86 Å, 12 Ni at 3.15 Å and 2 Y at 3.37 Å", "Y2": "9 Ni (6 at 2.85 and 3 at 3.13 Å), 3 Co at 2.94 Å and 4 Y (3 at 3.17 and 1 at 3.37 Å)", "Co1": "6 Ni at 2.53 Å and 6 Y at 2.94 Å [icosahedron]", "Co2": "6 Ni (3 at 2.38 and 3 at 2.46 Å), 3 Y at 2.86 Å and 3 Co at 2.86 Å", "Ni": "3 Co (1 at 2.38, 1 at 2.46 and 1 at 2.53 Å), 4 Ni (2 at 2.45 and 2 at 2.50 Å) and 5 Y (2 at 2.85, 1 at 3.13 and 2 at 3.15 Å) [icosahedron]"}, "lowest_mixture_of_other_formulas": [{"formula": "Y15Ni32", "space_group": "F-43m", "share_of_atoms": 0.657, "formation_energy_eV_per_atom": -0.371, "structure_is_from": "the Materials Project"}, {"formula": "YCo11", "space_group": "I4_1/amd", "share_of_atoms": 0.273, "formation_energy_eV_per_atom": -0.06, "structure_is_from": "our own calculations"}, {"formula": "YNi3", "space_group": "R-3m", "share_of_atoms": 0.07, "formation_energy_eV_per_atom": -0.349, "structure_is_from": "the Materials Project"}], "energy_above_that_mixture_meV_per_atom": 56}, "structure": {"cell": {"a": 4.954, "c": 24.308}, "sites": [["Y", "3a", 0, 0, 0], ["Y", "6c", 0, 0, 0.1385], ["Co", "3b", 0, 0, 0.5], ["Co", "6c", 0, 0, 0.3308], ["Ni", "18h", 0.1651, 0.8349, 0.4137]], "relaxed_in": "r²SCAN", "before_relaxation": {"source": "a calculated one from the Open Quantum Materials Database", "space_group": "R-3m", "cell": {"a": 4.938, "c": 24.388}, "sites": [["Y", "3a", 0, 0, 0], ["Y", "6c", 0, 0, 0.1392], ["Co", "3b", 0, 0, 0.5], ["Co", "6c", 0, 0, 0.3331], ["Ni", "18h", 0.1657, 0.8343, 0.4148]]}}, "run_times": {"relaxation_and_ground_state": ["The learned potential PET-OMat, first guess at the structure, which DFT may not use (12 atoms): 11 s on 4 vCPUs (AMD EPYC).", "r²SCAN single point, 6 runs (12 atoms): from 11 s (64 k-points, spin-polarised) to 68 s (256 k-points, spin-polarised, light settings) on 4 vCPUs, summing to 2.7 min.", "r²SCAN single point, 9 runs (spin-polarised): from 18 s (12 atoms, 500 k-points) to 45 s (24 atoms, 256 k-points) on 16 vCPUs, summing to 4.4 min.", "r²SCAN relaxation, 3 runs (spin-polarised): from 24 s (12 atoms, 256 k-points, 8 steps) to 44 s (24 atoms, 128 k-points, 6 steps) on 16 vCPUs (AMD EPYC), summing to 1.8 min.", "r²SCAN single point with band energies (12 atoms, 500 k-points, bands at 150 k-points, spin-polarised): 28 s on 16 vCPUs (AMD EPYC).", "Together these used 2.0 vCPU-hours."]}}